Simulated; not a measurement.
{"formula": "Li2NiCl5", "space_group": "Cmcm", "property": "relaxed structure and formation energy", "method": {"name": "r²SCAN+U+rVV10 (U = 2.4 eV on Ni)", "program": "dft", "known_error": "On oxides and halides with a U in our tests, it missed measured formation enthalpies by 0.03 eV per atom and volumes by 2% on average. Its competing phases and elements may have used any of our builds. Put on one zero, their energies agreed within 0.13 meV per atom in nine of ten, but about one magnetic run in fifty ended in another state."}, "notes": ["A learned potential took the relaxation's first steps, and DFT finished it. No distortion of lower symmetry was looked for, except any that an order of spins or orbitals brings, so the crystal may be unstable against one.", "The hull is built from a list of measured and predicted phases of these elements, in the same method. Most of those were relaxed by a learned potential and then loosely by DFT, which in a few left the potential's cell as it was.", "The energies of the metals with a U, and of O₂, F₂ and Cl₂, each have a shift that is fitted to measured formation enthalpies.", "A label such as Cl1 counts that element's sites, in the structure's order.", "The formation energy is relative to bcc Li, Ni's fitted energy and Cl₂'s fitted energy.", "Our list of phases has no other structure of this formula, so none was compared.", "Its gap is called direct or indirect in the zone of the magnetic cell, which is twice as large as the crystal's primitive cell and folds its bands.", "In our tests on five chlorides and bromides, the gap in r²SCAN with a U was up to 1.5 eV too narrow.", "r²SCAN+U+rVV10 can choose the wrong magnetic order, or give one to a crystal that really has none."], "caution": "Some of these results are doubtful; see the notes after them.", "values": {"formation_energy_eV_per_atom": -1.301, "energy_above_hull_meV_per_atom": 124, "band_gap_eV": 0.36, "gap_is_direct": false, "least_direct_gap_eV": 0.46, "density_g_per_cm3": 2.54, "volume_Å3_per_atom": 20.44, "magnetic_order": "antiferromagnetic", "kind_of_order_is_decided_in_this_method": true, "net_moment_μB_per_formula_unit": 0.0, "dimensions_of_bonding": 3, "is_polar": false, "nearest_neighbours_Å": {"Ni–Cl": 2.21, "Li–Cl": 2.43}, "neighbours": {"Li": "6 Cl at 2.43 to 2.71 Å", "Ni": "6 Cl (2 at 2.21, 2 at 2.27 and 2 at 2.51 Å) [NiCl₆ octahedron, uneven bonds, angles 87 to 95°]", "Cl1": "2 Li at 2.43 Å and 2 Ni at 2.51 Å", "Cl2": "1 Ni at 2.21 Å and 2 Li at 2.43 and 2.71 Å", "Cl3": "1 Ni at 2.27 Å and 3 Li (2 at 2.52 and 1 at 2.66 Å)"}, "shortest_distances_of_other_pairs_Å": {"Li–Li": 3.53, "Li–Ni": 3.57}, "lowest_mixture_of_other_formulas": [{"formula": "LiCl", "space_group": "Fm-3m", "share_of_atoms": 0.5, "formation_energy_eV_per_atom": -2.07, "structure_is_from": "the Materials Project"}, {"formula": "NiCl2", "space_group": "R-3m", "share_of_atoms": 0.375, "formation_energy_eV_per_atom": -1.039, "structure_is_from": "the Materials Project"}, {"formula": "Cl2", "share_of_atoms": 0.125}], "energy_above_that_mixture_meV_per_atom": 124}, "structure": {"cell": {"a": 5.01, "b": 11.721, "c": 11.139}, "sites": [["Li", "8f", 0, 0.1688, 0.0718], ["Ni", "4c", 0, 0.8041, 0.25], ["Cl", "4c", 0, 0.289, 0.25], ["Cl", "8f", 0, 0.0589, 0.6136], ["Cl", "8f", 0, 0.3271, 0.5998]], "relaxed_in": "r²SCAN+U+rVV10 (U = 2.4 eV on Ni)", "before_relaxation": {"source": "a calculated one from the Alexandria database", "space_group": "Cmcm", "cell": {"a": 4.974, "b": 12.218, "c": 11.224}, "sites": [["Li", "8f", 0, 0.1707, 0.0691], ["Ni", "4c", 0, 0.8059, 0.25], ["Cl", "4c", 0, 0.2928, 0.25], ["Cl", "8f", 0, 0.0643, 0.6138], ["Cl", "8f", 0, 0.3209, 0.6042]]}}, "notes_on_the_results": {"notes": ["Through its 6 Cl, Li shares edges with 3 Li and 3 Ni, and corners with 3 Li (Li–Cl–Li 109 to 166°) and 1 Ni. Through its 6 Cl, Ni shares edges with 6 Li, and corners with 2 Li and 2 Ni (Ni–Cl–Ni 172°).", "Occupations of the d shells' natural orbitals, out of 1 for each spin, with U = 2.4 eV on Ni: Ni, majority 1.00 × 3, 0.99, 0.77 and minority 1.00 × 3, 0.38, 0.22.", "The electrons with a U may settle in several states, and this is the lowest that a search found in this cell."]}, "run_times": {"relaxation_and_ground_state": ["The learned potential PET-OMat, first guess at the structure, which DFT may not use (16 atoms): 6 s on 4 vCPUs (AMD EPYC).", "r²SCAN+U+rVV10 single point, 3 runs (16 atoms): from 11 s (81 k-points, light settings) to 18 s (24 k-points, spin-polarised) on 4 vCPUs (Intel Xeon), summing to 44 s.", "r²SCAN+U+rVV10 single point, 17 runs (spin-polarised): from 8 s (16 atoms, 81 k-points, light settings) to 43 s (32 atoms, 72 k-points) on 16 vCPUs (Intel Xeon), summing to 5.3 min.", "r²SCAN+U+rVV10 search for the lowest filling of the orbitals, 2 runs (spin-polarised, light settings): 43 s (32 atoms, 6 k-points) and 89 s (16 atoms, 12 k-points) on 4 vCPUs (Intel Xeon).", "r²SCAN+U+rVV10 relaxation, 3 runs (spin-polarised): from 33 s (32 atoms, 36 k-points, 6 steps) to 85 s (32 atoms, 36 k-points, 5 steps) on 16 vCPUs (Intel Xeon), summing to 2.8 min.", "r²SCAN+U+rVV10 single point with band energies, 3 runs (32 atoms, 72 k-points, spin-polarised): from 25 s (bands at 10 k-points) to 71 s (bands at 43 k-points) on 16 vCPUs (Intel Xeon), summing to 2.6 min.", "Together these used 3.1 vCPU-hours."]}}